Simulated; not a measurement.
{"formula": "Y2Fe6Ge3", "space_group": "P-62m", "property": "magnetic ground state among collinear orders", "method": {"name": "r²SCAN", "program": "dft", "known_error": "On metals of V to Ni other than oxides and halides in our tests, it told rightly whether a magnet has a net moment or is an antiferromagnet in 82 of 96, made strong magnets' net moments 14% too large on average, and gave moments to 13 of 22 that have no magnetic order. Its competing phases and elements may have used any of our builds. Put on one zero, their energies agreed within 0.13 meV per atom in nine of ten, but about one magnetic run in fifty ended in another state."}, "notes": ["The moments are spins alone, and a site's is that within a sphere whose radius is about 0.4 of its atom's shortest bond.", "A label such as Fe1 counts that element's sites, in the structure's order.", "r²SCAN puts the magnetic metals Cr, Fe and Co too low in energy beside many of their compounds, so one that has been made can seem unstable, most of all where that element is among its competing phases.", "Plain r²SCAN's moments in the antiferromagnetic metals that we tested were about right where the measured ones are large, but 1 to 2 μB too high where those are about 2 μB or less. Plain r²SCAN also gives moments, small or large, to many metals that have no magnetic order."], "caution": "Some of these results are doubtful; see the notes after them.", "values": {"magnetic_order": "antiferromagnetic", "kind_of_order_is_decided_in_this_method": true, "net_moment_μB_per_formula_unit": 0.0, "site_moments_μB": {"Y": [0.03, -0.03], "Fe1": [2.56, -2.56], "Fe2": [2.84, -2.84, 2.8, -2.8], "Ge": [0.09, -0.09, 0.05, -0.05]}, "list_of_orders": [{"order": "the ground state's order (spins opposed in none of the Fe1–Fe1 pairs at 2.33 Å, none of the Fe1–Fe2 pairs at 2.54 Å and 2/3 at 4.56 Å)", "energy_meV_per_magnetic_atom": -29}, {"order": "parallel spins", "energy_meV_per_magnetic_atom": 0}, {"order": "spins opposed in none of the Fe1–Fe1 pairs at 2.33 Å, 1/3 of the Fe1–Fe2 pairs at 2.54 Å and 1/3 at 4.56 Å", "energy_meV_per_magnetic_atom": 72}]}, "structure": {"cell": {"a": 7.138, "c": 4.03}, "sites": [["Y", "2c", "1/3", "2/3", 0], ["Fe", "3f", 0.1898, 0, 0], ["Fe", "3g", 0.7597, 0, 0.5], ["Ge", "3g", 0.3997, 0, 0.5]], "relaxed_in": "r²SCAN", "starting_structure": "a calculated one from the Alexandria database"}, "ground_state": {"method": "r²SCAN", "program": "dft", "energy_above_hull_meV_per_atom": 111}, "notes_on_the_results": {"notes": ["By their coarse meshes of k-points, the list's energies can be several meV off.", "Spins are parallel out to 4.03 Å, and opposed in 2/3 of the Fe1–Fe2 pairs at 4.54 Å and in none of the Fe1–Fe1 pairs at 4.66 Å. The spins form (100) layers 1.3 to 3.5 Å apart, three up and three down.", "This is the lowest state found from 16 collinear starts. The list's distances and energies, per Fe, are from rougher runs with fewer k-points, on the structure to which parallel spins first relaxed. With the two compared states relaxed and with the full k-points, this state lies 22 meV per Fe below parallel spins. The list leaves out further states, from +115 up.", "Parallel spins gain 11.3 meV per Fe by a distortion that changes the crystal's symmetry, to which an opposed order led, and the comparison allows for that.", "In its magnetic order, a distortion strains the crystal by up to 0.5% and shifts atoms by up to 0.08 Å, which is averaged out in the structure that is given."]}}